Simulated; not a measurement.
{"formula": "TbZn3", "space_group": "Pnma", "property": "plasma frequency and Fermi velocity", "method": {"name": "r²SCAN", "program": "Our DFT code and BoltzTraP2 26.3.1", "known_error": "In our tests on 28 metals, its plasma frequencies missed the measured ones by 13% in the median and were mostly too high, most of all in the magnets Fe and FeSn, at 1.7 and 2.6 times the measured."}, "notes": ["BoltzTraP2 interpolated the bands from 2170 irreducible k-points. The sums over the Fermi surface are at 300 K, without spin–orbit coupling. The plasma frequency is Drude's, unscreened. All electrons are taken to have one mean free path λ, which isn't calculated. Correlations that make electrons heavier are left out.", "The remaining notes are on the crystal's structure and ground state.", "Tb is calculated as trivalent, with its 4f electrons held in the core, so their moment and levels are left out. Its PAW file is pslibrary's, regenerated with an added f projector that was set by agreement with VASP."], "values": {"plasma_frequency_eV": 3.66, "rms_fermi_velocity_1e5_m_per_s": 4.66, "resistivity_times_mean_free_path_1e-16_ohm_m2": 18.0, "lowest_plasma_frequency_eV": 3.26, "highest_plasma_frequency_eV": 4.01, "resistivity_times_mean_free_path_along_best_axis_1e-16_ohm_m2": 14.6, "resistivity_times_mean_free_path_along_worst_axis_1e-16_ohm_m2": 23.7}, "structure": {"cell": {"a": 6.642, "b": 4.354, "c": 9.982}, "sites": [["Tb", "4c", 0.2192, 0.25, 0.1594], ["Zn", "4c", 0.0852, 0.25, 0.8531], ["Zn", "4c", 0.2777, 0.25, 0.4549], ["Zn", "4c", 0.4637, 0.25, 0.8942]], "relaxed_in": "r²SCAN", "starting_structure": "a calculated one from the Materials Project"}, "ground_state": {"method": "r²SCAN", "program": "our DFT code", "energy_above_hull_meV_per_atom": 0, "magnetic_order_without_4f_moments": "none"}, "notes_on_the_results": {"notes": ["The plasma frequency is 4.01 eV along b, 3.66 along a and 3.26 along c, with a root mean square of 3.66. On their own k-mesh, these sums have 0.42 states per eV and atom at the Fermi level.", "The resistivity times λ is 14.6 × 10⁻¹⁶ Ω m² along b, 17.9 along a and 23.7 along c, with a harmonic mean of 18.0."]}, "run_times": {"this_property": ["Our DFT code, r²SCAN single point with band energies, 10 runs (16 atoms, 168 k-points): from 15 s (bands at 60 k-points) to 71 s (bands at 825 k-points) on 16 vCPUs (AMD EPYC), summing to 6.3 min.", "BoltzTraP2, band interpolation and Boltzmann transport, 5 runs (16 atoms, 8 bands): from 3 s (60 irreducible k-points) to 25 s (2,170 irreducible k-points) on 4 vCPUs (Intel Xeon), summing to 44 s.", "Together these used 1.7 vCPU-hours."]}}